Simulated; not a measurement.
{"formula": "MnIr", "space_group": "P4/mmm", "property": "barrier to an atom's migration", "of": {"atom": "Ir", "mechanism": "vacancy", "path": "the easiest"}, "method": {"name": "r²SCAN in a supercell, on paths from nudged elastic bands in the learned potential PET-OMat", "program": "The DFT code, with UPET 0.3.1 and ASE 3.30 for the paths"}, "notes": ["The barrier is the least energy, above the lowest form of one isolated vacancy, at which the hops that were found join into an endless path. The energy to make the vacancy, its binding to other defects, and zero-point motion are left out.", "The supercell has 64 atoms and repeats every 10.6 Å, with the crystal's lattice held. The vacancy is neutral, since the crystal is a metal.", "The potential's own values and the size corrections come from structures that the learned potential PET-OMat relaxed and DFT didn't. The potential was trained on PBE.", "Only hops between Ir's own sites were tried, though in an alloy a path through another element's may be lower.", "Each energy has its own size correction, for the strain between the defect and its periodic copies, which the potential finds in a cell of 256 atoms.", "PET-OMat takes no spins as input, and learned mostly from parallel ones.", "Fixed settings of the search for hops, unless a run says otherwise: BFGS relaxes the defect's forms to 0.015 eV/Å or for 150 steps, whichever comes first. A band starts with 5 to 9 images between its ends, and has springs of 1 eV/Å² and the improved tangent. FIRE moves it to 0.3 eV/Å or for 25 steps, and then, with its top image climbing and looser limits for the others, to 0.04 eV/Å or for 80 steps. A band that passes a resting place is split there. A top image that hasn't settled is then moved on its own, by BFGS. A hop is given up if its ends relax to other places, if over 0.12 eV/Å is left on its top image, or if an atom jumps over 2.2 Å between images. In a larger cell BFGS relaxes each form and saddle to 0.01 eV/Å or for 110 steps, with a saddle kept from moving along its band. Any band still running 120 minutes into the search is stopped, and so is any relaxation at 180 minutes.", "Fixed settings of DFT's correction of a hop: it takes up to 10 quasi-Newton steps, which start from the potential's force constants and move no atom over 0.2 Å. They end once the next is predicted to change the energy by under 0.02 eV, or 0.06 after the last that is allowed, and that change is added. A saddle whose first forces reach 0.15 eV/Å (rms) is also tested by a step off it.", "The values leave out spin–orbit coupling.", "The remaining notes are on the crystal's structure and ground state.", "r²SCAN can give a metal moments that are too large, or that the real one lacks, and can choose the wrong order.", "r²SCAN's large moments on Mn made several metals' volumes over 5% too large in our tests."], "caution": "Some of these results are doubtful; see the notes after them.", "structure": {"cell": {"a": 2.739, "c": 3.613}, "sites": [["Mn", "1a", 0, 0, 0], ["Ir", "1d", 0.5, 0.5, 0.5]], "relaxed_in": "r²SCAN", "starting_structure": "a measured one from the Crystallography Open Database"}, "values": {"barrier_eV": 2.46, "path_crosses_the_crystal": "in the ab plane", "hops_calculated_in_DFT": [{"between": "two Ir sites", "length_Å": 2.74, "direction": "along a", "saddle_above_the_lowest_form_eV": 2.46}], "neighbours_of_the_moving_atom": {"at_the_limiting_saddle": "4 Mn at 2.44 Å and 4 Ir at 2.98 Å", "nearest_other_atom_there": "Mn at 3.48 Å", "nearest_Mn_there_had_they_not_moved": "2.27 Å", "nearest_Mn_when_it_is_on_its_lattice_site": "8 at 2.65 Å"}, "size_correction_in_the_barrier_eV": 0.08, "by_the_learned_potential_alone": {"barrier_eV": 1.92, "energies_along_the_limiting_hop_without_size_correction_eV": [0.0, 0.51, 1.37, 1.83, 1.34, 0.49, 0.0], "limiting_hop_bows_by_Å": 0.0}}, "ground_state": {"method": "r²SCAN", "program": "dft", "energy_above_hull_meV_per_atom": 0, "magnetic_order": "antiferromagnetic"}, "notes_on_the_results": {"notes": ["The supercell's net moment is 0.0 μB with the vacancy at rest, and 0.0 at the saddle. Each was started from one pattern of spins, and other states of the spins or orbitals, which weren't searched, could shift the barrier.", "On the potential's vacancy and saddle, r²SCAN found forces of 0.13 eV/Å (rms). Relaxing them in r²SCAN moved atoms by up to 0.05 Å. That took 2 steps for the vacancy and 2 steps for the saddle.", "No barrier is given for all three directions, since the lowest path that was found between Ir's own sites needs a hop of 3.61 Å, while Mn's lie 2.65 Å from them, so that a cycle of jumps through those, which isn't tried, may be lower.", "In the supercell the potential has 1.83 eV for the saddle that limits its own easiest path, and on the same structures, with no atom moved, a second potential, MACE-MPA-0, has 1.73 eV.", "The search follows a limited number of forms and hops, and can miss a lower path. Of 4 candidate hops, 2 were followed to a saddle."]}, "run_times": {"this_property": ["The learned potential PET-OMat, relaxations and nudged elastic bands for a vacancy's hops (63 atoms, at least 2 paths, minima and saddles relaxed again with 255 atoms): 2.4 min on 16 vCPUs (AMD EPYC).", "The learned potential PET-OMat, finite-difference Hessian to precondition DFT's steps, 2 runs (63 atoms): 41 s each on 4 vCPUs (AMD EPYC).", "r²SCAN single point, 6 runs (63 atoms, 75 k-points, spin-polarised): 5.0 to 18 min each on 16 vCPUs, summing to 70 min.", "Together these used 19 vCPU-hours."]}}